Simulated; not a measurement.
{"formula": "Sr6PdPt2", "space_group": "P-31m", "property": "relaxed structure and formation energy", "method": {"name": "r²SCAN", "program": "our DFT code", "known_error": "On alloys and other crystals with few anions or none in our tests, it missed measured formation enthalpies by 0.05 eV per atom and volumes by 1.5% on average. Its competing phases and elements may have used any of our builds. Put on one zero, their energies agreed within 0.13 meV per atom in nine of ten, but about one magnetic run in fifty ended in another state."}, "notes": ["A learned potential took the relaxation's first steps, and DFT finished it. No distortion of lower symmetry was looked for, except any that an order of spins or orbitals brings, so the crystal may be unstable against one.", "The values with spin–orbit coupling rest on a further run, with no atom moved. All the others leave it out. In our tests on six compounds, our DFT code and VASP differed by 0.01 eV per atom on average in the coupling's effect on the formation energy.", "The hull is built from a list of measured and predicted phases of these elements, in the same method. Most of those were relaxed by a learned potential and then loosely by DFT, which in a few left the potential's cell as it was.", "In our tests the cohesive energies of 22 transition metals missed by 0.4 eV per atom on average, and a compound carries its elements' errors in proportion.", "The states at the Fermi level are averaged over about 0.1 eV.", "The formation energy is relative to fcc Sr (ferromagnetic in r²SCAN, unlike the real metal; the moments lower that metal by about 8 meV per Sr atom), fcc Pd (ferromagnetic in r²SCAN, unlike the real metal; the moments lower that metal by about 10 meV per Pd atom) and fcc Pt.", "Our list of phases has no other structure of this formula, so none was compared."], "values": {"formation_energy_eV_per_atom": -0.599, "energy_above_hull_meV_per_atom": 38, "cohesive_energy_eV_per_atom": 3.51, "band_gap_eV": 0.0, "states_at_fermi_level_per_eV_per_atom": 0.47, "unenhanced_sommerfeld_coefficient_mJ_per_K2_per_mol_of_atoms": 1.11, "density_g_per_cm3": 4.99, "volume_Å3_per_atom": 37.82, "magnetic_order": "none", "formation_energy_with_spin_orbit_eV_per_atom": -0.562, "band_gap_with_spin_orbit_eV": 0.0, "states_at_fermi_level_with_spin_orbit_per_eV_per_atom": 0.49, "dimensions_of_bonding": 3, "is_polar": false, "nearest_neighbours_Å": {"Sr–Pt": 3.01, "Sr–Pd": 3.1}, "neighbours": {"Sr": "2 Pt at 3.01 Å and 1 Pd at 3.10 Å", "Pd": "6 Sr at 3.10 Å [octahedron]", "Pt": "6 Sr at 3.01 Å [octahedron]"}, "lowest_mixture_of_other_formulas": [{"formula": "Sr7Pt3", "space_group": "Pnma", "share_of_atoms": 0.556, "formation_energy_eV_per_atom": -0.664, "structure_is_from": "the Materials Project"}, {"formula": "Sr3Pd2", "space_group": "R-3", "share_of_atoms": 0.278, "formation_energy_eV_per_atom": -0.538, "structure_is_by_analogy": true}, {"formula": "Sr2Pt", "space_group": "Fm-3m", "share_of_atoms": 0.167, "formation_energy_eV_per_atom": -0.714, "structure_is_from": "Alexandria"}], "energy_above_that_mixture_meV_per_atom": 38}, "structure": {"cell": {"a": 7.427, "c": 7.125}, "sites": [["Sr", "6k", 0.3348, 0, 0.2587], ["Pd", "1a", 0, 0, 0], ["Pt", "2d", "1/3", "2/3", 0.5]], "relaxed_in": "r²SCAN", "before_relaxation": {"source": "a calculated one from the Alexandria database", "space_group": "P-31m", "cell": {"a": 7.462, "c": 7.135}, "sites": [["Sr", "6k", 0.3349, 0, 0.2583], ["Pd", "1a", 0, 0, 0], ["Pt", "2d", "1/3", "2/3", 0.5]]}}, "notes_on_the_results": {"notes": ["No lower state came from starting with parallel spins."]}, "run_times": {"relaxation_and_ground_state": ["The learned potential PET-MAD, first guess at the structure, which DFT may not use (9 atoms): 12 s on 4 vCPUs (AMD EPYC).", "Our DFT code, r²SCAN single point, 4 runs (9 atoms): from 10 s (5×5×5 k-mesh, light settings) to 22 s (36 k-points, spin-polarised) on 4 vCPUs (AMD EPYC), summing to 66 s.", "Our DFT code, r²SCAN relaxation, 2 runs (9 atoms): 12 s (150 k-points, 5 steps) and 12 s (7×7×7 k-mesh, 4 steps) on 16 vCPUs (AMD EPYC).", "Our DFT code, r²SCAN single point with band energies (9 atoms, 150 k-points, bands at 106 k-points): 14 s on 16 vCPUs (AMD EPYC).", "Our DFT code, r²SCAN single point with density of states (9 atoms, 4×4×4 k-mesh, 8×8×8 k-mesh for the density of states): 19 s on 4 vCPUs (AMD EPYC).", "Our DFT code, r²SCAN+SOC single point with density of states (9 atoms, 4×4×4 k-mesh, 8×8×8 k-mesh for the density of states): 23 s on 16 vCPUs (AMD EPYC).", "Together these used 23 vCPU-minutes."]}}